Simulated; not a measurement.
{"formula": "Fr2BiCuBr6", "space_group": "Fm-3m", "property": "relaxed structure and formation energy", "method": {"name": "r²SCAN+rVV10", "program": "dft", "known_error": "On compounds with a large volume per atom in our tests, it missed measured formation enthalpies by 0.06 eV per atom and volumes by 1.7% on average."}, "notes": ["A learned potential took the relaxation's first steps, and DFT finished it. No distortion of lower symmetry was looked for, except any that an order of spins or orbitals brings, so the crystal may be unstable against one.", "The values with spin–orbit coupling rest on a further run, with no atom moved. All the others leave it out. In our tests on four compounds of Pb, formation energies lay 0.12 eV per atom below measured enthalpies on average without the coupling, and 0.03 below with it.", "The hull is built from a list of measured and predicted phases of these elements, in the same method. Most of those were relaxed by a learned potential and then loosely by DFT, which in a few left the potential's cell as it was.", "Our list of phases has no other structure of this formula, so none was compared.", "Nearly all the compounds of Fr from which the hull is built are copies of like elements' compounds, so a missing competing phase is likelier than usual.", "r²SCAN binds monovalent Cu in halides too weakly against divalent Cu and the metal, by 0.3 to 0.5 eV for each Cu atom in our tests against measurement. So it makes the real CuCl, CuBr and CuI unstable, and halides with less Cu too stable.", "Francium has no stable isotope, so this crystal is radioactive.", "r²SCAN+rVV10 puts Cu's and Ag's filled d levels too high, so such a compound's gap is typically 1 to 2 eV too narrow, and can close.", "With spin–orbit coupling a gap in r²SCAN+rVV10 is usually too narrow, so it needn't be nearer the real one than the gap without."], "structure": {"cell": {"a": 10.997}, "sites": [["Fr", "8c", 0.25, 0.25, 0.25], ["Bi", "4a", 0, 0, 0], ["Cu", "4b", 0.5, 0.5, 0.5], ["Br", "24e", 0.2607, 0, 0]], "relaxed_in": "r²SCAN+rVV10", "before_relaxation": {"source": "a guess, made by putting other elements into another crystal's structure, with its cell estimated from like compounds, by learned potentials and a fit to DFT's volumes", "space_group": "Fm-3m", "cell": {"a": 11.161}, "sites": [["Fr", "8c", 0.25, 0.25, 0.25], ["Bi", "4a", 0, 0, 0], ["Cu", "4b", 0.5, 0.5, 0.5], ["Br", "24e", 0.2591, 0, 0]]}}, "values": {"formation_energy_eV_per_atom": -1.249, "energy_above_hull_meV_per_atom": 13, "band_gap_eV": 0.84, "gap_is_direct": false, "least_direct_gap_eV": 1.73, "density_g_per_cm3": 5.98, "volume_Å3_per_atom": 33.25, "magnetic_order": "none", "formation_energy_with_spin_orbit_eV_per_atom": -1.218, "band_gap_with_spin_orbit_eV": 0.72, "least_direct_gap_with_spin_orbit_eV": 1.12, "dimensions_of_bonding": 3, "is_polar": false, "nearest_neighbours_Å": {"Cu–Br": 2.63, "Bi–Br": 2.87, "Fr–Br": 3.89}, "neighbours": {"Fr": "12 Br at 3.89 Å [FrBr₁₂ cuboctahedron]", "Bi": "6 Br at 2.87 Å [BiBr₆ octahedron]", "Cu": "6 Br at 2.63 Å [CuBr₆ octahedron]", "Br": "1 Cu at 2.63 Å, 1 Bi at 2.87 Å (Cu–Br–Bi 180°) and 4 Fr at 3.89 Å"}, "lowest_mixture_of_other_formulas": [{"formula": "Fr3Bi2Br9", "space_group": "P6_3/mmc", "share_of_atoms": 0.622, "formation_energy_eV_per_atom": -1.41, "structure_is_by_analogy": true}, {"formula": "FrCu2Br4", "space_group": "I4/m", "share_of_atoms": 0.233, "formation_energy_eV_per_atom": -0.89, "structure_is_by_analogy": true}, {"formula": "Fr3BiBr6", "space_group": "P4_2/m", "share_of_atoms": 0.111, "formation_energy_eV_per_atom": -1.594, "structure_is_by_analogy": true}, {"formula": "Cu", "share_of_atoms": 0.033}], "energy_above_that_mixture_meV_per_atom": 13}, "notes_on_the_results": {"notes": ["Through its 6 Br, Bi shares corners with 6 Cu. Through its 6 Br, Cu shares corners with 6 Bi. That count leaves out Fr.", "The formation energy is relative to bcc Fr (a calculated form, as the solid has never been made), rhombohedral Bi, fcc Cu and solid Br₂.", "The relaxed crystal is itself among the listed phases, one built by analogy with a form of Cs₂BiCuBr₆.", "No moments survive from a start with parallel spins.", "The band gap is indirect, from X to L. The least direct gap lies at L."]}, "run_times": {"relaxation_and_ground_state": ["The learned potential PET-MAD, first guess at the structure, which DFT may not use (10 atoms): 16 s on 4 vCPUs (AMD EPYC).", "r²SCAN+rVV10 single point, 3 runs (10 atoms): from 23 s (16 k-points) to 34 s (3×3×3 k-mesh, spin-polarised) on 4 vCPUs (Intel Xeon), summing to 89 s.", "r²SCAN+rVV10 relaxation (10 atoms, 3×3×3 k-mesh, 5 steps): 86 s on 4 vCPUs (Intel Xeon).", "r²SCAN+rVV10 single point with band energies, 2 runs (10 atoms, 3×3×3 k-mesh): 24 s (bands at 6 k-points) and 32 s (bands at 22 k-points) on 4 vCPUs (Intel Xeon).", "r²SCAN+rVV10+SOC single point with band energies, 2 runs (10 atoms, 16 k-points): 32 s (bands at 7 k-points) and 2.1 min (with a search for the band edges over many further k-points) on 16 vCPUs (Intel Xeon).", "Together these used 59 vCPU-minutes."]}}